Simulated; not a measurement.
{"formula": "KFeAuI5", "space_group": "C2/c", "property": "Mössbauer parameters", "of": {"nucleus": "197Au"}, "method": {"name": "r²SCAN+rVV10", "program": "dft", "known_error": "Those of linear gold(I) were 11 to 38% too small, and those of square-planar gold(III) up to 1.9 mm/s off, most of all where the measured one is near zero. These runs use the DFT code's usual PAW data, as the ground state did."}, "notes": ["The hyperfine field rests on the calculated magnetic order, leaves out its orbital and dipolar parts, which can be as large, and isn't given as a value. It has hardly been tested at this nucleus, and may be several times off.", "Spin–orbit coupling is left out, which can move the gradients at and beside Au and I. In our tests it moved some heavy elements' by next to nothing, and Bi's in Bi₂Se₃ by over half.", "The gradients are those of the magnetic state, whose order, uneven filling of the orbitals or slight distortion can give a site a gradient or an asymmetry that the structure's symmetry forbids.", "The remaining notes are on the crystal's structure and ground state.", "In our tests on five chlorides and bromides, the gap in r²SCAN with a U was up to 1.5 eV too narrow.", "r²SCAN+U+rVV10 can choose the wrong magnetic order, or give one to a crystal that really has none."], "structure": {"cell": {"a": 10.677, "b": 19.016, "c": 7.774, "beta": 125.81}, "sites": [["K", "4e", 0, 0.4142, 0.25], ["Fe", "4e", 0, 0.6609, 0.25], ["Au", "4a", 0, 0, 0], ["I", "4e", 0, 0.0913, 0.25], ["I", "8f", 0.1147, 0.2674, 0.5988], ["I", "8f", 0.2101, 0.4242, 0.0347]], "relaxed_in": "r²SCAN+U+rVV10 (U = 2.5 eV on Fe)", "starting_structure": "a calculated one from the Alexandria database"}, "values": {"sites": {"Au": {"isomer_shift_mm_per_s": null, "quadrupole_splitting_mm_per_s": -3.59, "Vzz_1e21_V_per_m2": -33.6, "asymmetry": 0.21, "Vzz_axis": "towards a neighbouring I", "contact_hyperfine_field_T": null}}}, "ground_state": {"method": "r²SCAN+U+rVV10", "program": "dft", "energy_above_hull_meV_per_atom": 88, "magnetic_order": "antiferromagnetic"}, "notes_on_the_results": {"notes": ["The parameters are for atoms at rest. Velocities are for the γ ray of 77.3 keV. They are calculated without the U, on the structure and in the magnetic order that r²SCAN+U+rVV10 gave. The splitting has the sign of eQVzz, for the ground level's tabulated quadrupole moment Q of +547 mb (Stone, IAEA, INDC(NDS)-0833, 2021).", "At Au the isomer shift comes out as +0.13 mm/s.", "At Au the calculation gives a contact hyperfine field of zero.", "By Löwdin's projections in the DFT code, Au's d orbitals hold 9.80 electrons, and dxy + dx²−y² − (dxz + dyz)/2 − dz² is +0.15, with z along the axis of Vzz. These counts move charge from anions to cations, so they compare only between sites with like neighbours, and to about 0.03 electron. A positive imbalance makes Vzz more positive, but uneven p orbitals, which aren't counted, often outweigh it.", "The isomer shift is against a source in Pt, from the density at the nucleus by a straight line that is fitted to the measured shifts of 12 sites. It misses those by nearly a fifth of their range, so the shift isn't given as a value."]}, "run_times": {"this_property": ["r²SCAN+rVV10 single point with electric field gradients (16 atoms, 60 k-points, spin-polarised): 60 s on 16 vCPUs (Intel Xeon).", "r²SCAN+rVV10 single point, 2 runs (16 atoms, spin-polarised): 19 s (16 k-points) and 60 s (60 k-points) on 16 vCPUs (Intel Xeon).", "r²SCAN+rVV10 single point (16 atoms, 60 k-points, spin-polarised): 3.3 min on 16 vCPUs (Intel Xeon).", "Together these used 90 vCPU-minutes."]}}